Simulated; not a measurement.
{"formula": "CdGeN2", "space_group": "I-42d", "property": "point defect", "of": {"defect": "Ge vacancy"}, "method": {"name": "HSE06 supercell at one k-point, with the atoms held where r²SCAN left them after a search in PBEsol, and corrected for its size", "program": "VASP 6.6.1, with our DFT code for the band gap and the permittivities, and pydefect 0.10.1 for the correction"}, "notes": ["Charges from +4 to −4 were calculated, in a supercell of 64 atoms whose images lie 9.8 Å apart. There, at one mean-value k-point, away from Γ, VASP relaxed 61 defect structures with PBEsol, and then, with r²SCAN, the best at each charge that the defect held. A relaxation stops, often at its first step in the second functional, once it is predicted to gain under 4 meV more in the first or 8 meV in the second, and that gain is counted. One that runs out of steps may have up to 50 meV left. The size correction (after Kumagai and Oba) uses a static permittivity of 11.3 to 12.5 by axis.", "At a charge of −2 or above, the vacancy's holes can bond the anions around it in many ways. So further starting structures brought those anions together, or moved one towards the empty site. The most promising new structures, if any, were also relaxed in r²SCAN, and count where it finds them clearly lower. A still lower one isn't ruled out.", "The remaining notes are on the crystal's structure and ground state.", "The gap in r²SCAN is typically 20 to 30% too narrow, by our tests."], "caution": "Some of these results are doubtful; see the notes after them.", "structure": {"cell": {"a": 4.92, "c": 8.624}, "sites": [["Cd", "4a", 0, 0, 0], ["Ge", "4b", 0, 0, 0.5], ["N", "8d", 0.3186, 0.25, 0.125]], "relaxed_in": "r²SCAN", "starting_structure": "a calculated one from the Materials Project"}, "values": {"host_band_gap_eV": 2.02, "stable_charges": [4, 2, 1, 0], "further_charges_may_be_stable": true, "transition_levels": [{"charges": "+4/+2", "above_valence_band_eV": 0.6, "below_conduction_band_eV": 1.43}, {"charges": "+2/+1", "above_valence_band_eV": 1.47, "below_conduction_band_eV": 0.55}, {"charges": "+1/0", "above_valence_band_eV": 1.92, "below_conduction_band_eV": 0.1}]}, "ground_state": {"method": "r²SCAN", "program": "our DFT code", "energy_above_hull_meV_per_atom": 10, "magnetic_order": "none"}, "notes_on_the_results": {"notes": ["VASP then ran HSE06 on seven of the defect's structures and on the perfect cell, with the atoms held. Those are the states that were stable in r²SCAN or might become so, and the hybrid hasn't tested any other charge. The valence-band top is the perfect cell's highest level, moved by r²SCAN's step from its k-point to the true top, and the gap of 2.0 eV is HSE06's by our DFT code.", "As the Fermi level rises through the gap, the defect's charge goes from +4 to +2, then +1, then 0. (+4/+2) lies 0.60 eV above the valence-band top and 1.43 eV below the conduction-band bottom. It takes more than one electron at once, but there the charge +3 lies 0.10 eV higher, so near that a negative U isn't shown. (+2/+1) lies 1.47 eV above the valence-band top and 0.55 eV below the conduction-band bottom. (+1/0) lies 1.92 eV above the valence-band top and 0.10 eV below the conduction-band bottom. No negative state was found to be stable in the gap (though the crossing (0/−1) lies only 0.36 eV inside the conduction band).", "Counting from the valence-band top, the study from r²SCAN's energies, in the same gap, has (+4/+2) at 0.51 eV; (+2/+1) at 1.37 eV; (+1/0) unsettled at 1.96 eV. That study's energy at a charge of +1 isn't plain r²SCAN's, whose self-interaction tends to spread a carrier. The trapped electron's energy is taken from its orbital, as calculated in the same structure without that carrier. Not all of that study's levels are settled.", "At a charge of 0, one N atom nearby moves 2.1 Å, into the empty site, and then has 3 N at 1.45 to 1.53 Å. At a charge of +1, with one unpaired electron and 50% of the atoms' spin on one N, one N atom nearby moves 2.3 Å, into the empty site, and then has 3 N at 1.40 to 1.42 Å. At a charge of +2, one N atom nearby moves 2.4 Å, into the empty site, and then has 3 N at 1.37 Å. At a charge of +4, one N atom nearby moves 2.4 Å, into the empty site, and then has 3 N at 1.37 Å.", "At a charge of +3, HSE06 leaves a force of 1.3 eV/Å, net of any in the perfect cell, on an atom of a localised state that misses being stable by 0.10 eV, so that state might gain up to some tenths of an eV by relaxing. With self-interaction taken out, the study in r²SCAN traps an electron 0.65 eV from the conduction-band bottom, at a charge of +1. Methods can differ by half an eV or more on such a carrier, even on one structure.", "At a charge of 0, +1, +2 and +4 it has in effect become N on Ge's site beside a vacancy of N. No barrier to that change was calculated, so a plain vacancy may persist, with other levels. Only the nearest neighbours are listed, so longer bonds may be left out.", "The remaining notes are on the crystal's structure and ground state.", "The crystal lies 10 meV per atom above another structure of this formula, one from the Materials Project in space group Pna2_1."], "on_the_method": {"known_error": "This sort of defect wasn't checked systematically, but donors' levels deeper than 0.1 eV were 0.3 eV from measured ones on average, and anion vacancies' 0.5 eV."}}, "run_times": {"this_property": ["Our DFT code, r²SCAN single point (8 atoms, 5×5×5 k-mesh): 8 s on 4 vCPUs (AMD EPYC).", "Our DFT code, HSE06 single point with band energies (8 atoms, 128 k-points, bands at 1 k-point): 18 s on 16 vCPUs (AMD EPYC).", "Our DFT code, r²SCAN single point with band energies (8 atoms, 6×6×6 k-mesh, bands at 4 k-points): 10 s on 4 vCPUs (AMD EPYC).", "Our DFT code, r²SCAN DFPT Γ-point phonons, permittivity and Born charges with their ground state (8 atoms, 200 k-points, 600-point k-mesh for the density and further k-points of its own for the field's response): 42 s on 16 vCPUs (AMD EPYC).", "pydefect, finite-size charge corrections, 69 runs: 2 to 3 s each on 4 vCPUs (AMD EPYC), summing to 2.6 min.", "Its runs, timed or not, include those on the perfect crystal, and the semilocal search for the defect's structures."]}}